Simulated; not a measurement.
{"formula": "FeGaSbO6", "space_group": "C2/c", "property": "magnetic ground state among collinear orders", "method": {"name": "r²SCAN+U (U = 2.5 eV on Fe)", "program": "dft", "known_error": "On oxides and halides with a U in our tests, it told rightly whether a magnet has a net moment or is an antiferromagnet in 158 of 184, missed measured ordered moments by 0.3 μB on average, and gave an order to 10 of 11 that really have none. Its competing phases and elements may have used any of our builds. Put on one zero, their energies agreed within 0.13 meV per atom in nine of ten, but about one magnetic run in fifty ended in another state."}, "notes": ["The moments are spins alone, and a site's is that within a sphere whose radius is about 0.4 of its atom's shortest bond.", "A label such as O2 counts that element's sites, in the structure's order.", "The values with spin–orbit coupling rest on a further run, with no atom moved and the spins started along c. All the others leave it out.", "In our tests on oxides, the gap in r²SCAN with a U missed measured ones by 0.5 eV on average, and was about as often too wide as too narrow."], "caution": "Some of these results are doubtful; see the notes after them.", "structure": {"cell": {"a": 5.164, "b": 8.762, "c": 8.552, "beta": 94.08}, "sites": [["Fe", "4a", 0, 0, 0], ["Ga", "4e", 0, 0.3281, 0.25], ["Sb", "4e", 0, 0.672, 0.25], ["O", "8f", 0.1356, 0.4998, 0.1171], ["O", "8f", 0.1625, 0.1663, 0.1312], ["O", "8f", 0.1655, 0.1657, 0.6324]], "relaxed_in": "r²SCAN+U (U = 2.5 eV on Fe)", "starting_structure": "a calculated one from the Alexandria database"}, "values": {"magnetic_order": "ferrimagnetic", "kind_of_order_is_decided_in_this_method": true, "net_moment_μB_per_formula_unit": 1.0, "magnetisation_T": 0.12, "site_moments_μB": {"Fe": [4.03, -4.03], "O2": [0.12, -0.05], "O3": [0.12, -0.06], "O1": [0.48, 0.36]}, "with_spin_orbit": {"sizes_of_spin_moments_μB": {"Fe": 4.03, "O": {"from": 0.05, "to": 0.48}}, "net_spin_moment_μB_per_formula_unit": 1.0}, "without_it_on_the_same_k_points": {"sizes_of_spin_moments_μB": {"Fe": 4.03, "O": {"from": 0.05, "to": 0.48}}, "net_spin_moment_μB_per_formula_unit": 1.0}, "list_of_orders_from_another_structure_or_filling": [{"order": "the ground state's order (spins opposed in all of the Fe–Fe pairs at 4.29 Å and none at 5.10 Å)", "energy_meV_per_magnetic_atom": -9.0}, {"order": "parallel spins", "energy_meV_per_magnetic_atom": 0}, {"order": "spins opposed in half of the Fe–Fe pairs at 4.29 Å and 2/3 at 5.10 Å", "energy_meV_per_magnetic_atom": 20}, {"order": "spins opposed in half of the Fe–Fe pairs at 4.29 Å and none at 5.10 Å", "energy_meV_per_magnetic_atom": 48}]}, "ground_state": {"method": "r²SCAN+U", "program": "dft", "energy_above_hull_meV_per_atom": 178}, "notes_on_the_results": {"notes": ["By their coarse meshes of k-points, the list's energies can be several meV off.", "The runs in the list of orders had another structure, spin state or filling of the orbitals than the ground state, so their energies don't measure the coupling of its spins.", "The crystal's relaxation began in space group P-31c with 18 atoms in the primitive cell, and didn't keep that symmetry.", "Spins are opposed in all of the Fe–Fe pairs at 4.28 Å and in none at 5.09 Å.", "This is the lowest state found from 12 collinear starts. The list's distances and energies, per Fe, are from rougher runs with fewer k-points, on the structure to which parallel spins first relaxed. With the two compared states relaxed and with the full k-points, this state lies 13.8 meV per Fe below parallel spins. The list leaves out further states, from +52 up.", "Parallel spins gain 102 meV per Fe on leaving the crystal's symmetry, under which the electrons share a degenerate level's orbitals equally. That comes from filling some of those orbitals rather than others, together with the distortion, and mostly from the filling if the atoms hardly move. The comparison of the orders allows for it."]}}